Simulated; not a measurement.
{"formula": "Tl2HfSe3", "space_group": "P2_1/m", "property": "point defect", "of": {"defect": "Tl on Se's site", "site": ["Se", "2e", 0.4526, 0.25, 0.2891]}, "method": {"name": "HSE06 supercell at one k-point, with the atoms held where r²SCAN+rVV10 left them after a search in PBEsol, and corrected for its size", "program": "VASP 6.6.1, with our DFT code for the band gap and the permittivities, our DFT code for the step to the valence-band top, and pydefect 0.10.1 for the correction", "known_error": "This sort of defect wasn't checked systematically, but donors' levels deeper than 0.1 eV were 0.3 eV from measured ones on average, and anion vacancies' 0.5 eV. Any check of this hybrid's levels against measurement, here or in the notes, used r²SCAN's step from the supercell's highest filled level to the valence-band top. None was repeated with the hybrid's own step, which is used here. That step is calculated in our DFT code, and is taken to be the same in VASP."}, "notes": ["Charges from +3 to −3 were calculated, in a supercell of 48 atoms whose images lie 11.3 Å apart. There, at one mean-value k-point, away from Γ, VASP relaxed 26 defect structures with PBEsol, and then, with r²SCAN+rVV10, the best at each charge that the defect held. A relaxation stops, often at its first step in the second functional, once it is predicted to gain under 4 meV more in the first or 8 meV in the second, and that gain is counted. One that runs out of steps may have up to 50 meV left. The size correction (after Kumagai and Oba) uses a static permittivity of 21 to 29 by axis. Of three sites it is on the one that is lowest at a charge of −3, by 0.16 and 0.24 eV in PBEsol. Its other charges were started only there, and on another site its levels may differ.", "The remaining notes are on the crystal's structure and ground state.", "Without spin–orbit coupling, a narrow gap in r²SCAN+rVV10 of a compound of Sb, Te, Hg or Tl can be too wide as well as too narrow.", "With spin–orbit coupling a gap in r²SCAN+rVV10 is usually too narrow, so it needn't be nearer the real one than the gap without."], "caution": "Some of these results are doubtful; see the notes after them.", "structure": {"cell": {"a": 8.146, "b": 3.882, "c": 10.623, "beta": 97.39}, "sites": [["Tl", "2e", 0.0639, 0.25, 0.1587], ["Tl", "2e", 0.7504, 0.25, 0.5038], ["Hf", "2e", 0.4101, 0.25, 0.8345], ["Se", "2e", 0.1307, 0.25, 0.69], ["Se", "2e", 0.4526, 0.25, 0.2891], ["Se", "2e", 0.6913, 0.25, 0.0139]], "relaxed_in": "r²SCAN+rVV10", "starting_structure": "a measured one from the Crystallography Open Database"}, "values": {"host_band_gap_eV": 1.02, "stable_charges": null, "transition_levels": [{"charges": "+3/+2", "above_valence_band_eV": 0.27, "below_conduction_band_eV": 0.76}, {"charges": "+2/+1", "above_valence_band_eV": 0.55, "below_conduction_band_eV": 0.48}, {"charges": "+1/0", "above_valence_band_eV": null, "below_conduction_band_eV": null}, {"charges": "0/-1", "above_valence_band_eV": null, "below_conduction_band_eV": null}, {"charges": "-1/-2", "above_valence_band_eV": null, "below_conduction_band_eV": null}]}, "ground_state": {"method": "r²SCAN+rVV10", "program": "our DFT code", "energy_above_hull_meV_per_atom": 0, "magnetic_order": "none"}, "notes_on_the_results": {"notes": ["VASP then ran HSE06 on seven of the defect's structures and on the perfect cell, with the atoms held. Those are the states that were stable in r²SCAN or might become so, and the hybrid hasn't tested any other charge. The valence-band top is the perfect cell's highest level, moved by HSE06's own step from its k-point to the true top, and the gap of 1.0 eV is HSE06's by our DFT code. These values leave out spin–orbit coupling, which narrows the ground state's gap by 0.13 eV. The step from the perfect cell's highest filled level to the valence-band top is 0.38 eV, by two HSE06 runs in our DFT code on r²SCAN+rVV10's structures: the perfect supercell at its one k-point, and the crystal's own cell on a k-mesh. Having only one k-point shifts that level, usually downwards through the exact exchange, and counting the step from it cancels that error.", "The level (+3/+2) lies 0.27 eV above the valence-band top and 0.76 eV below the conduction-band bottom. (+2/+1) lies 0.55 eV above the valence-band top and 0.48 eV below the conduction-band bottom.", "At a charge of −2, with one unpaired electron and 60% of the atoms' spin on two Tl and two Hf, it has 2 Hf at 2.93 Å and 4 Tl at 3.07 to 3.13 Å, where Se had 2 Hf at 2.67 Å and 1 Tl at 3.11 Å, and lies 0.3 Å off the site. At a charge of −1, with two unpaired electrons and 36% of the atoms' spin on one Tl and one Hf, it has 2 Hf at 2.99 Å and 4 Tl at 3.14 to 3.19 Å, where Se had 2 Hf at 2.67 Å and 2 Tl at 3.11 to 3.29 Å, and lies 0.3 Å off the site. At a charge of 0, with one unpaired electron and 37% of the atoms' spin on two Tl, it has 2 Hf at 3.01 to 3.09 Å and 4 Tl at 3.12 to 3.31 Å, where Se had 2 Hf at 2.67 Å and 3 Tl at 3.11 to 3.50 Å, and lies 0.3 Å off the site. At a charge of +1, with two unpaired electrons and 58% of the atoms' spin on one Tl and two Hf, it has 2 Hf at 3.11 Å and 4 Tl at 3.27 to 3.45 Å, where Se had 2 Hf at 2.67 Å and 4 Tl at 3.11 to 3.50 Å. At a charge of +2, with one unpaired electron and 84% of the atoms' spin on four Hf and one Tl, it has 2 Hf at 3.10 Å, 4 Tl at 3.27 to 3.52 Å and 1 Se at 3.70 Å, where Se had 2 Hf at 2.67 Å, 4 Tl at 3.11 to 3.50 Å and 1 Se at 3.71 Å.", "That near the valence-band top, and at so high a charge, (+3/+2) may not lie in the gap at all, given the error of the correction for the cell's size.", "No charge more positive than +3 was calculated, though it may reach one, so a level may be missing. Each charge's spin was chosen at a k-point that splits degenerate levels, and in PBEsol unless another came close there, so a higher one may be the true one. Only the nearest neighbours are listed, so longer bonds may be left out.", "The study in r²SCAN has these doubts, which the hybrid hasn't tested. A separate search, for the crystal's doping limits, found this defect lower, with a formation energy at the valence-band top of 2.74 eV at a charge of −1, though perhaps on another site. So a stable charge or a level may be missing or wrong here.", "In r²SCAN another spin lay about as low at a charge of +1 and −1. The hybrid wasn't run with that spin, so such a charge may be more stable than it seems here.", "The charges +1, 0 and −1 are stable by 0.11 eV at most, which is within this method's error, so they may not all be stable.", "At some charges this defect may have a lower structure than the one that is described here, on this site or another. So the values that this is likeliest to change aren't given, and the others are for the structures that were found."]}, "run_times": {"this_property": ["Our DFT code, r²SCAN single point, 2 runs (12 atoms): 16 s (30 k-points) and 35 s (120 k-points) on 4 vCPUs (AMD EPYC).", "Our DFT code, r²SCAN single point with band energies (12 atoms, 72 k-points, bands at 137 k-points): 18 s on 16 vCPUs (AMD EPYC).", "Our DFT code, r²SCAN single point with band energies (12 atoms, 72 k-points, bands at 28 k-points): 30 s on 4 vCPUs (AMD EPYC).", "Our DFT code, HSE06 single point with band energies (12 atoms, 48 k-points, bands at 1 k-point): 3.3 min on 16 vCPUs (AMD EPYC).", "Our DFT code, r²SCAN single point with band energies (12 atoms, 70 k-points, bands at 4 k-points): 19 s on 4 vCPUs (AMD EPYC).", "Our DFT code, r²SCAN DFPT Γ-point phonons, permittivity and Born charges with their ground state (12 atoms, 72 k-points, 270-point k-mesh for the density and further k-points of its own for the field's response): 11 s on one H100 GPU.", "pydefect, finite-size charge corrections, 36 runs: 2 to 3 s each on 4 vCPUs, summing to 76 s.", "Our DFT code, HSE06 single point of the perfect supercell for the step to the valence-band top (48 atoms, 1 k-point): 13 s on 16 vCPUs (Intel Xeon).", "Our DFT code, HSE06 single point with band edges for the step to the valence-band top (12 atoms, 63 k-points): 18 s on 16 vCPUs (Intel Xeon).", "Its runs, timed or not, include those on the perfect crystal, and the semilocal search for the defect's structures."]}}